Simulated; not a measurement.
{"material": "Si/Si₀.₆₈₇₅Ge₀.₃₁₂₅ on Si₀.₇₅Ge₀.₂₅(001)", "family": "junctions of silicon, germanium and tin", "design": {"substrate": "Si0.75Ge0.25", "face": "001", "first": "Si", "second": "Si0.6875Ge0.3125"}, "junction": "Si/Si₀.₆₈₇₅Ge₀.₃₁₂₅ on Si₀.₇₅Ge₀.₂₅(001)", "substrate": "Si0.75Ge0.25", "face": "001", "method": "VASP. Each layer is strained to the substrate's lattice and relaxed in r²SCAN+rVV10. Its band edges are HSE06's, plus the shift that spin–orbit coupling gives the valence edge in r²SCAN. A superlattice of the two, relaxed in r²SCAN, lines them up. An alloy's conduction edge is the centre of its lowest unfolded valley. Its valence edge comes from the centre of its cell's three top levels, split again by the standard three-band formula, with its parents' calculated splitting under this strain and the cell's own strength of spin–orbit coupling.", "check_against_measurements": {"summary": "Against 19 measured junctions on (001), the barrier for holes missed by 0.10 eV on average, which passed narrowly. Most were measured by only one laboratory each, 17 have pure silicon as one side, and only three differ in tin, by up to 10%. The four barriers for electrons all join silicon to alloys with at most 35% germanium, so those in germanium-rich or tin alloys are unchecked, as are junctions of germanium with its tin alloys, the (110) face and the gaps.", "properties": {"barrier for holes": {"bar": "met", "least_change_taken_as_resolved": "0.2 eV"}, "barrier for electrons": {"bar": "missed, with only four measured junctions against the six needed, though those were 0.05 eV off on average", "least_change_taken_as_resolved": "0.2 eV"}}}, "limits": "The atoms are at rest and the interfaces abrupt. Each layer is taken as coherent and uniform, whether or not it could be grown so. This method's gaps are mostly too small, by up to about 0.3 eV in cubic III–V compounds, 0.5 in cubic II–VI ones and 0.9 in ZnO, so it can close a narrow gap that is really open. Against the centre of the top levels in cells of 256 atoms, in r²SCAN without spin–orbit coupling, an alloy's valence edge was mostly within 0.04 eV, but up to 0.12 too low in alloys of very unlike anions, whose highest, partly localised level lay up to 0.18 above it. The small cell also mixes the valleys, so the conduction edge can lie 0.3 eV above the cell's lowest level, and is then uncertain by about 0.1.", "definition": "A barrier is the step in energy that a carrier meets in passing from the first layer into the second, as the mean of the superlattice's two interfaces. For electrons it is the second layer's conduction edge less the first's, and for holes the first layer's valence edge less the second's.", "barriers_eV": {"HSE06": {"electrons": 0.252, "holes": -0.163}, "HSE06 with spin–orbit coupling": {"electrons": 0.252, "holes": -0.204}}, "alignment_as_calculated": "of type II, with electrons in the first layer and holes in the second, whose edges lie 0.76 eV apart", "first_layer": {"material": "Si", "cell": "four atoms", "unstrained_a_by_Vegards_law_A": 5.432, "mean_strain_in_plane_percent": 0.99, "strain_along_growth_axis_percent": -0.77, "mean_tensile_stress_in_plane_GPa": 1.8, "mean_bond_lengths_A": {"Si–Si": 2.362}, "band_gap_eV": {"HSE06": 0.964, "HSE06 with spin–orbit coupling": 0.961}, "HSE06_valleys_above_conduction_edge_eV": {"Δ": [0.16, 0.16, 0.0], "X": [0.31, 0.31, 0.16], "L": [1.12, 1.12, 1.12, 1.12], "Γ": [2.22]}, "r2SCAN_splitting_of_top_two_valence_bands_eV": 0.117, "structure_before_relaxing": {"cell_A": [[3.879, 0.0, 0.0], [0.0, 3.879, 0.0], [0.0, 0.0, 5.382]], "symbols": ["Si", "Si", "Si", "Si"], "positions_A": [[0.0, 0.0, 0.673], [1.94, 0.0, 2.018], [1.94, 1.94, 3.364], [0.0, 1.94, 4.709]]}, "structure_after_relaxing": {"cell_A": [[3.879, 0.0, 0.0], [0.0, 3.879, 0.0], [0.0, 0.0, 5.39]], "symbols": ["Si", "Si", "Si", "Si"], "positions_A": [[-0.0, 0.0, 0.674], [1.94, -0.0, 2.021], [1.94, 1.94, 3.369], [0.0, 1.94, 4.716]]}}, "second_layer": {"material": "Si0.6875Ge0.3125", "cell": "one special quasirandom structure of 32 atoms", "unstrained_a_by_Vegards_law_A": 5.5, "mean_strain_in_plane_percent": -0.25, "strain_along_growth_axis_percent": -0.05, "mean_tensile_stress_in_plane_GPa": -0.2, "mean_bond_lengths_A": {"Ge–Ge": 2.427, "Si–Ge": 2.391, "Si–Si": 2.355}, "band_gap_eV": {"HSE06": 1.054, "HSE06 with spin–orbit coupling": 1.009}, "HSE06_valleys_above_conduction_edge_eV": {"Δ": [0.01, 0.01, 0.0], "X": [0.11, 0.1, 0.1], "L": [0.69, 0.71, 0.71, 0.7], "Γ": [2.05]}, "splitting_of_top_two_valence_bands_from_its_parents_under_this_strain_eV": 0.022, "small_cells_own_highest_level_above_the_valence_edge_eV": -0.0, "structure_before_relaxing": {"cell_A": [[7.758, 0.0, 0.0], [0.0, 7.758, 0.0], [0.0, 0.0, 11.026]], "symbols": ["Si", "Si", "Ge", "Si", "Ge", "Si", "Si", "Si", "Si", "Si", "Si", "Si", "Si", "Ge", "Si", "Si", "Ge", "Si", "Ge", "Si", "Si", "Si", "Si", "Si", "Si", "Ge", "Ge", "Ge", "Ge", "Ge", "Si", "Si"], "positions_A": [[0.0, 0.0, 0.689], [1.94, 0.0, 2.067], [1.94, 1.94, 3.446], [0.0, 1.94, 4.824], [0.0, 0.0, 6.202], [1.94, 0.0, 7.581], [1.94, 1.94, 8.959], [0.0, 1.94, 10.337], [0.0, 3.879, 0.689], [1.94, 3.879, 2.067], [1.94, 5.819, 3.446], [0.0, 5.819, 4.824], [0.0, 3.879, 6.202], [1.94, 3.879, 7.581], [1.94, 5.819, 8.959], [0.0, 5.819, 10.337], [3.879, 0.0, 0.689], [5.819, 0.0, 2.067], [5.819, 1.94, 3.446], [3.879, 1.94, 4.824], [3.879, 0.0, 6.202], [5.819, 0.0, 7.581], [5.819, 1.94, 8.959], [3.879, 1.94, 10.337], [3.879, 3.879, 0.689], [5.819, 3.879, 2.067], [5.819, 5.819, 3.446], [3.879, 5.819, 4.824], [3.879, 3.879, 6.202], [5.819, 3.879, 7.581], [5.819, 5.819, 8.959], [3.879, 5.819, 10.337]]}, "structure_after_relaxing": {"cell_A": [[7.758, 0.0, 0.0], [0.0, 7.758, 0.0], [0.0, 0.0, 10.995]], "symbols": ["Si", "Si", "Ge", "Si", "Ge", "Si", "Si", "Si", "Si", "Si", "Si", "Si", "Si", "Ge", "Si", "Si", "Ge", "Si", "Ge", "Si", "Si", "Si", "Si", "Si", "Si", "Ge", "Ge", "Ge", "Ge", "Ge", "Si", "Si"], "positions_A": [[0.004, 0.001, 0.677], [1.908, -0.02, 2.052], [1.936, 1.939, 3.425], [0.005, 1.955, 4.83], [0.007, -0.003, 6.208], [1.96, 0.004, 7.595], [1.933, 1.915, 8.959], [0.007, 1.926, 10.313], [0.027, 3.879, 0.646], [1.938, 3.899, 2.03], [1.911, 5.819, 3.403], [0.029, 5.802, 4.81], [0.005, 3.882, 6.16], [1.907, 3.876, 7.59], [1.937, 5.844, 8.953], [0.003, 5.833, 10.308], [3.875, -0.004, 0.684], [5.85, 0.004, 2.032], [5.823, 1.913, 3.449], [3.874, 1.904, 4.825], [3.872, 0.021, 6.228], [5.799, 0.001, 7.591], [5.825, 1.92, 8.964], [3.872, 1.956, 10.294], [3.85, 3.883, 0.65], [5.818, 3.874, 2.008], [5.849, 5.843, 3.424], [3.85, 5.857, 4.803], [3.876, 3.858, 6.178], [5.853, 3.88, 7.584], [5.822, 5.84, 8.958], [3.876, 5.802, 10.288]]}}, "superlattice_before_relaxing": {"cell_A": [[7.758, 0.0, 0.0], [0.0, 7.758, 0.0], [0.0, 0.0, 32.663]], "symbols": ["Si", "Si", "Si", "Si", "Si", "Si", "Si", "Si", "Si", "Si", "Si", "Si", "Si", "Si", "Si", "Si", "Si", "Si", "Si", "Si", "Si", "Si", "Si", "Si", "Si", "Si", "Si", "Si", "Si", "Si", "Si", "Si", "Si", "Si", "Si", "Si", "Si", "Si", "Si", "Si", "Si", "Si", "Si", "Si", "Si", "Si", "Si", "Si", "Si", "Si", "Ge", "Si", "Ge", "Si", "Si", "Si", "Si", "Si", "Si", "Si", "Si", "Ge", "Si", "Si", "Ge", "Si", "Ge", "Si", "Si", "Si", "Si", "Si", "Si", "Ge", "Ge", "Ge", "Ge", "Ge", "Si", "Si", "Si", "Si", "Ge", "Si", "Si", "Si", "Si", "Si", "Ge", "Si", "Ge", "Si", "Si", "Ge", "Ge", "Ge"], "positions_A": [[0.0, 0.0, 0.674], [1.94, 0.0, 2.021], [1.94, 1.94, 3.369], [0.0, 1.94, 4.716], [0.0, 0.0, 6.064], [1.94, 0.0, 7.411], [1.94, 1.94, 8.759], [0.0, 1.94, 10.106], [0.0, 0.0, 11.454], [1.94, 0.0, 12.801], [1.94, 1.94, 14.149], [0.0, 1.94, 15.497], [0.0, 3.879, 0.674], [1.94, 3.879, 2.021], [1.94, 5.819, 3.369], [0.0, 5.819, 4.716], [0.0, 3.879, 6.064], [1.94, 3.879, 7.411], [1.94, 5.819, 8.759], [0.0, 5.819, 10.106], [0.0, 3.879, 11.454], [1.94, 3.879, 12.801], [1.94, 5.819, 14.149], [0.0, 5.819, 15.497], [3.879, 0.0, 0.674], [5.819, 0.0, 2.021], [5.819, 1.94, 3.369], [3.879, 1.94, 4.716], [3.879, 0.0, 6.064], [5.819, 0.0, 7.411], [5.819, 1.94, 8.759], [3.879, 1.94, 10.106], [3.879, 0.0, 11.454], [5.819, 0.0, 12.801], [5.819, 1.94, 14.149], [3.879, 1.94, 15.497], [3.879, 3.879, 0.674], [5.819, 3.879, 2.021], [5.819, 5.819, 3.369], [3.879, 5.819, 4.716], [3.879, 3.879, 6.064], [5.819, 3.879, 7.411], [5.819, 5.819, 8.759], [3.879, 5.819, 10.106], [3.879, 3.879, 11.454], [5.819, 3.879, 12.801], [5.819, 5.819, 14.149], [3.879, 5.819, 15.497], [0.004, 0.001, 16.848], [1.908, 7.738, 18.222], [1.936, 1.939, 19.595], [0.005, 1.955, 21.001], [0.007, 7.755, 22.378], [1.96, 0.004, 23.766], [1.933, 1.915, 25.129], [0.007, 1.926, 26.483], [0.027, 3.879, 16.816], [1.938, 3.899, 18.2], [1.911, 5.819, 19.574], [0.029, 5.802, 20.98], [0.005, 3.882, 22.33], [1.907, 3.876, 23.76], [1.937, 5.844, 25.123], [0.003, 5.833, 26.478], [3.875, 7.754, 16.854], [5.85, 0.004, 18.203], [5.823, 1.913, 19.619], [3.874, 1.904, 20.996], [3.872, 0.021, 22.398], [5.799, 0.001, 23.761], [5.825, 1.92, 25.134], [3.872, 1.956, 26.464], [3.85, 3.883, 16.821], [5.818, 3.874, 18.178], [5.849, 5.843, 19.595], [3.85, 5.857, 20.973], [3.876, 3.858, 22.349], [5.853, 3.88, 23.754], [5.822, 5.84, 25.128], [3.876, 5.802, 26.458], [0.004, 0.001, 27.843], [1.908, 7.738, 29.217], [1.936, 1.939, 30.59], [0.005, 1.955, 31.996], [0.027, 3.879, 27.811], [1.938, 3.899, 29.195], [1.911, 5.819, 30.569], [0.029, 5.802, 31.975], [3.875, 7.754, 27.849], [5.85, 0.004, 29.198], [5.823, 1.913, 30.614], [3.874, 1.904, 31.991], [3.85, 3.883, 27.815], [5.818, 3.874, 29.173], [5.849, 5.843, 30.59], [3.85, 5.857, 31.968]]}, "superlattice_after_relaxing": {"cell_A": [[7.758, 0.0, 0.0], [0.0, 7.758, 0.0], [0.0, 0.0, 32.663]], "symbols": ["Si", "Si", "Si", "Si", "Si", "Si", "Si", "Si", "Si", "Si", "Si", "Si", "Si", "Si", "Si", "Si", "Si", "Si", "Si", "Si", "Si", "Si", "Si", "Si", "Si", "Si", "Si", "Si", "Si", "Si", "Si", "Si", "Si", "Si", "Si", "Si", "Si", "Si", "Si", "Si", "Si", "Si", "Si", "Si", "Si", "Si", "Si", "Si", "Si", "Si", "Ge", "Si", "Ge", "Si", "Si", "Si", "Si", "Si", "Si", "Si", "Si", "Ge", "Si", "Si", "Ge", "Si", "Ge", "Si", "Si", "Si", "Si", "Si", "Si", "Ge", "Ge", "Ge", "Ge", "Ge", "Si", "Si", "Si", "Si", "Ge", "Si", "Si", "Si", "Si", "Si", "Ge", "Si", "Ge", "Si", "Si", "Ge", "Ge", "Ge"], "positions_A": [[0.011, -0.003, 0.67], [1.935, 0.004, 2.036], [1.937, 1.941, 3.379], [-0.002, 1.939, 4.72], [-0.001, -0.001, 6.064], [1.94, -0.0, 7.408], [1.94, 1.939, 8.755], [-0.001, 1.938, 10.099], [-0.003, -0.0, 11.447], [1.939, -0.001, 12.786], [1.937, 1.938, 14.127], [0.01, 1.94, 15.487], [0.006, 3.882, 0.674], [1.939, 3.876, 2.029], [1.94, 5.818, 3.372], [-0.001, 5.819, 4.716], [-0.001, 3.88, 6.064], [1.94, 3.879, 7.409], [1.94, 5.819, 8.756], [-0.001, 5.819, 10.1], [-0.001, 3.878, 11.443], [1.937, 3.879, 12.787], [1.935, 5.819, 14.13], [0.005, 5.818, 15.489], [3.869, 0.021, 0.691], [5.825, -0.001, 2.016], [5.822, 1.94, 3.365], [3.882, 1.94, 4.715], [3.88, -0.0, 6.062], [5.818, -0.001, 7.409], [5.818, 1.939, 8.754], [3.88, 1.939, 10.101], [3.881, -0.0, 11.448], [5.819, 0.001, 12.8], [5.82, 1.944, 14.147], [3.868, 1.958, 15.478], [3.875, 3.861, 0.684], [5.82, 3.881, 2.018], [5.819, 5.819, 3.367], [3.88, 5.818, 4.716], [3.881, 3.879, 6.062], [5.818, 3.879, 7.41], [5.818, 5.818, 8.755], [3.88, 5.818, 10.102], [3.88, 3.879, 11.447], [5.821, 3.877, 12.792], [5.822, 5.814, 14.141], [3.874, 5.8, 15.47], [0.005, 0.002, 16.838], [1.903, 7.739, 18.224], [1.935, 1.937, 19.602], [0.005, 1.954, 21.006], [0.007, 7.755, 22.384], [1.96, 0.004, 23.771], [1.933, 1.914, 25.133], [0.007, 1.924, 26.486], [0.029, 3.877, 16.832], [1.939, 3.898, 18.212], [1.909, 5.821, 19.578], [0.029, 5.804, 20.985], [0.005, 3.882, 22.333], [1.907, 3.876, 23.765], [1.937, 5.845, 25.127], [0.003, 5.835, 26.48], [3.874, 7.754, 16.858], [5.854, 0.004, 18.203], [5.823, 1.911, 19.624], [3.874, 1.902, 21.001], [3.872, 0.022, 22.404], [5.799, 0.001, 23.766], [5.825, 1.919, 25.138], [3.871, 1.956, 26.467], [3.848, 3.883, 16.831], [5.817, 3.874, 18.188], [5.851, 5.846, 19.599], [3.849, 5.86, 20.977], [3.876, 3.858, 22.352], [5.853, 3.88, 23.759], [5.822, 5.841, 25.132], [3.875, 5.803, 26.461], [0.004, 0.0, 27.85], [1.91, 7.739, 29.225], [1.935, 1.946, 30.593], [0.007, 1.943, 32.003], [0.028, 3.88, 27.806], [1.935, 3.899, 29.19], [1.909, 5.812, 30.569], [0.031, 5.814, 31.982], [3.875, 7.755, 27.853], [5.848, 0.004, 29.205], [5.824, 1.92, 30.616], [3.874, 1.937, 31.995], [3.85, 3.883, 27.816], [5.821, 3.874, 29.169], [5.851, 5.837, 30.591], [3.848, 5.824, 31.972]]}, "run_times": ["r²SCAN+rVV10 relaxation of a strained layer in VASP, 2 runs (4 to 32 atoms): 111 to 1,144 s each on 16 vCPUs (AMD EPYC).", "r²SCAN and HSE06 levels of a strained layer in VASP, 2 runs (4 to 32 atoms): 34 to 1,351 s each on 16 vCPUs (AMD EPYC, Intel Xeon).", "r²SCAN levels of a strained layer, without and with spin–orbit coupling, in VASP, 2 runs (4 to 32 atoms): 35 to 478 s each on 16 vCPUs (AMD EPYC, Intel Xeon).", "r²SCAN relaxation of the superlattice in VASP (96 atoms): 754 s on 60 vCPUs (AMD EPYC)."]}